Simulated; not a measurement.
{"material": "amorphous Ge₂₀Se₄₂Te₃₈", "nominal_atomic_percent": {"Ge": 20.0, "Se": 42.0, "Te": 38.0}, "how_its_cells_were_made": "A learned potential (a NEP) cooled 6 melts of about 100 atoms (starting temperature 1200 K) at 0.7 K/ps, under 0.3 GPa, and another, PET-MAD, annealed them. VASP, in r²SCAN+rVV10 without spin, then relaxed each glass's atoms and volume at 0 K. The melts were cooled under a load, which was chosen to bring six trial glasses near their measured densities. So fast a quench leaves more disorder than a real glass has, and the composition may really crystallise or unmix.", "cell": "Number 5 of 6. One cell's values scatter about the glass's.", "atoms_in_the_cell": {"Ge": 20, "Se": 42, "Te": 38}, "structure": {"method": "A learned potential's quench, last relaxed in r²SCAN+rVV10 by our DFT code.", "cubic_cell_side_angstrom": 14.827, "positions_angstrom": {"Ge": [[2.67, 14.05, 13.43], [13.83, 4.21, 3.58], [2.46, 6.26, 3.82], [14.55, 13.2, 5.41], [7.1, 0.16, 8.0], [4.91, 2.13, 13.5], [11.49, 11.37, 5.88], [11.27, 3.45, 9.68], [14.37, 13.9, 11.42], [3.59, 0.96, 8.02], [7.91, 8.32, 10.74], [0.33, 2.51, 10.12], [10.53, 5.86, 3.46], [2.45, 9.39, 2.05], [5.67, 14.48, 4.95], [11.3, 3.0, 5.86], [13.22, 0.68, 4.03], [2.73, 12.2, 1.01], [9.62, 10.77, 2.98], [6.94, 1.12, 1.66]], "Se": [[3.6, 7.91, 0.65], [13.27, 2.28, 2.28], [6.14, 13.23, 11.07], [9.91, 12.52, 4.55], [13.51, 3.92, 5.93], [0.19, 0.71, 5.57], [9.14, 0.42, 2.23], [7.58, 0.82, 5.76], [6.82, 3.45, 2.2], [11.25, 0.7, 5.39], [12.81, 6.18, 2.78], [10.14, 10.3, 7.54], [2.81, 5.83, 6.12], [3.98, 11.12, 2.72], [1.14, 8.21, 3.62], [0.95, 10.64, 0.74], [5.82, 3.61, 11.81], [9.49, 9.91, 11.52], [5.64, 1.72, 9.03], [13.5, 13.3, 3.25], [9.42, 13.6, 0.58], [9.86, 3.44, 7.71], [3.48, 0.91, 12.0], [9.62, 3.96, 0.6], [6.55, 9.61, 9.21], [0.35, 14.5, 9.22], [3.63, 0.61, 5.65], [0.1, 6.62, 8.22], [1.17, 12.5, 12.39], [5.93, 12.87, 7.99], [1.35, 4.22, 3.17], [13.02, 2.13, 8.87], [5.32, 14.5, 2.61], [14.02, 0.95, 12.86], [4.29, 12.41, 14.03], [0.31, 5.16, 10.29], [8.26, 11.64, 1.24], [11.67, 9.89, 2.18], [5.97, 12.26, 5.68], [10.01, 3.63, 3.99], [12.97, 12.7, 7.15], [6.77, 0.78, 14.14]], "Te": [[6.43, 4.21, 6.54], [1.71, 14.58, 0.96], [1.9, 2.9, 7.91], [8.95, 6.3, 1.47], [2.02, 8.78, 11.12], [3.93, 7.86, 7.08], [0.88, 10.7, 9.5], [10.45, 4.95, 13.07], [11.49, 6.0, 10.4], [6.18, 7.76, 12.66], [0.8, 9.64, 6.92], [12.73, 6.99, 7.11], [12.17, 11.96, 13.76], [2.89, 4.82, 10.32], [8.93, 6.43, 9.21], [1.86, 11.77, 5.58], [1.55, 3.89, 13.89], [9.38, 0.2, 9.33], [12.99, 9.83, 4.42], [9.81, 2.44, 11.58], [9.84, 7.49, 5.36], [12.19, 12.49, 11.06], [5.16, 3.71, 4.16], [12.22, 14.69, 14.44], [6.99, 5.25, 13.38], [2.84, 6.09, 12.81], [2.77, 13.57, 9.11], [4.71, 6.52, 2.53], [13.21, 4.67, 13.78], [13.88, 7.29, 14.38], [8.71, 13.01, 11.14], [3.69, 3.26, 0.66], [8.03, 8.88, 3.83], [14.03, 8.68, 12.02], [5.18, 10.76, 11.02], [6.57, 6.92, 6.65], [11.07, 8.62, 13.13], [12.1, 9.23, 8.74]]}}, "density": {"method": "The volume that VASP's r²SCAN+rVV10 gave after the learned potential's quench.", "known_error": "It was about 4% under the measured density in 32 chalcogenide glasses and films.", "g_per_cm3": 4.9}, "thermal_conductivity": {"method": "Calculated by the harmonic theory of Allen and Feldman, in r²SCAN+rVV10 without spin, by our plane-wave PAW DFT code. That relaxed the cell's atoms again at its volume, to 0.003 eV/Å, and found its force constants by perturbation theory, at 300 eV and Γ. They were interpolated to 4×4×4 wavevectors, with the long-ranged forces of the Born charges. A mode's diffusivity sums its couplings to the others by the heat flux, and we gave that sum's delta function a Gaussian's standard deviation of 0.32 meV, which is four spacings of the lower half of the modes. The modes have Bose–Einstein statistics, and the structure is frozen at every temperature. Anharmonicity, the long free paths of sound waves, any electrons' heat and a film's interfaces are left out.", "known_error": "It usually reads low, and it failed its check on changes. For about 35 chalcogenide glasses and films at room temperature, it gave a median of about 0.75 of the measured value, and 0.6 to 1.15 for eight in ten. Most bulk selenides read about 0.7, as did Ge₂Sb₂Te₅, the best-measured film, while one laboratory's films and two Te-rich glasses mostly read high. It followed the changes among bulk Ge–Ga–Se glasses, but among like tellurides it did worse than assuming none. Other temperatures are unchecked, and many such glasses soften or crystallise below 600 K.", "at_300_k_w_per_m_k": 0.13, "along_x_y_and_z_at_300_k_w_per_m_k": [0.122, 0.156, 0.112], "by_temperature_w_per_m_k": {"100 K": 0.122, "150 K": 0.126, "200 K": 0.128, "250 K": 0.129, "300 K": 0.13, "400 K": 0.13, "500 K": 0.131, "600 K": 0.131}}, "dielectric_response": {"method": "Perturbation theory in r²SCAN+rVV10 by our DFT code, on one shifted k-point, with the ions' part from the harmonic modes at Γ. One soft mode can dominate that part in a cell.", "known_error": "These weren't checked against measurements, and defect levels in a quenched cell's gap can inflate them. In 99 chalcogenide cells the electronic constant was a median 6% above that of a method in VASP, and the static one 9%. In this cell, the program warned that the k-points may be too few for this response.", "electronic_dielectric_constant": 10.7, "static_dielectric_constant": 20.8, "mean_born_charges_e": {"Ge": 2.43, "Se": -1.28, "Te": 0.14}}, "run_times": ["r²SCAN+rVV10 relaxation, perturbation theory with a field and Allen–Feldman sums in our DFT code (100 atoms): 3,602 s on 16 vCPUs (AMD EPYC)."]}